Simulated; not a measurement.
{"stack_from_the_bottom_up": "Cu(111) | 4 atomic planes of TiC(001) | Cu(111)", "subject": "The electrical resistance and the adhesion of a thin crystalline layer between two conductors, as at the floor of a via in a chip's wiring.", "series": ["Conductors on both sides of 4 atomic planes of TiC(001) (what changes is the conductor, and with it the match of the lattices)", "Liners between two crystals of Cu(111) (what changes is the liner, which is one sheet, a film of about 1 nm, or a few such films)"], "method": {"structure": "Plane-wave PAW r²SCAN in our DFT code, at 0 K, with a smooth cutoff centred on 450 eV and no spin–orbit coupling. The slab has 70 atoms and 28 Å², with vacuum beyond it and a dipole correction. Its crystals share one plane lattice, at which each bulk was relaxed along the normal. Each lead's outer planes keep that bulk's spacing, and the upper ones move as one block. The rest was relaxed with 28 k-points in the plane and 0.2 eV of Gaussian smearing, without spin.", "search": "The learned potentials PET-MAD-XS and PET-MAD proposed forms, in 360 relaxations and short anneals. Those varied each crystal's translation and twin, and the number of each lead's atoms at its face (by whole formula units), which come from or go to its bulk. 2 of 2 independent searches ended within 0.01 J/m² of PET-MAD's lowest. r²SCAN relaxed 7 forms, and the lowest that kept both leads' crystals whole is given, whose start PET-MAD had put 0.04 J/m² over its own. The faces, their terminations and orientation, and the repeat were chosen, and not searched. The interfaces were kept sharp, so mixing and reaction weren't tried.", "resistance": "Landauer transmission at zero bias between two semi-infinite perfect crystals, from plane-wave PAW DFT in our DFT code, in r²SCAN, PBEsol and LAK (the meta-GGA of Lebeda, Aschebrock and Kümmel), all on one structure. The junction's potential comes from a slab of 120 atoms, with about 15 Å or more of each crystal, k-points that span 38 Å or more, a Gaussian smearing of 0.1 eV and no search for lower electronic states. Each crystal's potential comes from a bulk run of its own. The plane waves fade out smoothly around 450 eV in r²SCAN, 390 eV in PBEsol and 570 eV in LAK. The conductance per area, G, is averaged over the electrons' energies at 300 K, with the atoms at rest, and is summed over 178 inequivalent k-points in r²SCAN, on a fixed mesh of 22×16. With G₁ and G₂ the perfect crystals' ballistic conductances, the specific resistance is 1/G − (1/G₁ + 1/G₂)/2, a formula that takes the arriving electrons' directions to be randomised. 1 fΩ m² is 10⁻¹⁵ Ω m².", "adhesion": "The work of adhesion parts two materials. A bare lead is left with a perfect, pure face, for which any atoms come from or go to its bulk, and a film stays on its other side. The stack has the same layers from both ends, so only its upper side was parted. Each half keeps the stack's plane lattice, and was shaken and relaxed by r²SCAN, with no search for reconstructions. The energies are single points with 60 k-points and 0.15 eV of smearing, extrapolated to none, each with a search for lower electronic states, which tries other magnetic orders in r²SCAN only. PBEsol and RPBE use r²SCAN's structures, scaled evenly to their own mean volume of the two leads."}, "checks_and_errors": {"resistance": "This method missed its lab check. On sharp joins of 27 pairs of elemental metals, the main method differed from the resistances measured in cold, mostly sputtered multilayers by a factor of 1.8 on average, with 16 too high, and several off by over threefold. A magnet counted by a quarter of the sum of its two spins' resistances. Without the 4 pairs that mix most in those samples the mean factor was 1.6. Where two pairs' measurements differ by over 75%, it ordered them rightly 83% of the time. Through a layer of h-BN it was many orders of magnitude under the one measurement, whose transferred sheet may not have been in clean contact. We found no usable measurement for a conducting liner, a residue or a compound's join. As a second code, SIESTA with TBtrans repeated 88 of our smaller junctions in PBEsol, on the same structures and by the same formula. Of those, 53 had a liner or residue, and 81 were drawn at random. It gave no result on 2 more. It hadn't finished 2 more. Our DFT code's whole resistance differed from SIESTA's by a median 1.9%, and by at most 17%.", "adhesion": "Works of adhesion missed our lab check, on 12 similar pairs, nearly all with Cu. Clean cells at 0 K differed from the measurements, most of which were made hot, by 99% of their size on average (10 too high).", "our_tests_of_these_stacks": "In 12 stacks, longer leads with refined k-points moved the resistance by under 4%, but by 9% through graphene. In eight, denser k-points moved the work by under 1%. Relaxing 4 Å more of each lead moved the work by up to 3%, and the resistance by up to 4% in six joins and by 5, 9 and 21% through three crystalline films. In 11 such stacks drawn at random, a search of twice the effort from another seed found a form over 0.01 J/m² lower once, by 0.08 J/m². The match matters more: Mo(001) | TiN(001) | Mo(001) had about three times the resistance and twice the adhesion with Mo[100] along TiN[110], atom for atom, as with their cube axes aligned, at 8:9 cells.", "limits": "The film has no vacancies or grain boundaries, and its atoms are at rest, so it lacks a real film's own resistivity, and its resistance needn't rise with its thickness. A real liner is often amorphous, off its formula or oxidised. A small repeat has no widely spaced misfit dislocations, and fixes the crystals' orientation and strain."}, "layers_in_r²SCAN": {"lower Cu": {"crystal": "fcc", "surface_cells": 5, "principal_strains_in_the_plane_percent": [0.9, -0.4], "strain_along_the_normal_percent": -0.2}, "TiC": {"crystal": "rock salt", "surface_cells": 3, "principal_strains_in_the_plane_percent": [0.8, -1.8], "height_from_its_lowest_atom_to_its_highest_A": 6.55, "mean_and_largest_distance_of_an_atom_from_its_crystal's_site_A": [0.03, 0.09], "least_angle_between_its_closest_rows_of_metal_atoms_and_those_of_the_crystal_below_deg": 14}, "upper Cu": {"crystal": "fcc", "surface_cells": 5, "principal_strains_in_the_plane_percent": [0.9, -0.4], "strain_along_the_normal_percent": -0.2, "least_angle_between_its_closest_rows_of_metal_atoms_and_those_of_the_crystal_below_deg": 14, "orientation": "the lower lead's"}, "atoms_added_to_the_lower_and_the_upper_lead's_perfect_face": [-2, -2]}, "resistance": {"by_method": {"r²SCAN": {"specific_resistance_fOhm_m2": 8.37, "conductance_per_fOhm_m2": 0.1079, "perfect_crystal's_ballistic_conductance_per_fOhm_m2": 1.11, "percent_of_channels_reflected": 90.3, "change_in_the_resistance_on_every_other_k_point_percent": -5.4}, "PBEsol": {"specific_resistance_fOhm_m2": 7.67, "conductance_per_fOhm_m2": 0.1168, "perfect_crystal's_ballistic_conductance_per_fOhm_m2": 1.11, "percent_of_channels_reflected": 89.5, "change_in_the_resistance_on_every_other_k_point_percent": -2.4}, "LAK": {"specific_resistance_fOhm_m2": 8.62, "conductance_per_fOhm_m2": 0.1051, "perfect_crystal's_ballistic_conductance_per_fOhm_m2": 1.11, "percent_of_channels_reflected": 90.6, "change_in_the_resistance_on_every_other_k_point_percent": -3.9}}, "range_across_methods_as_percent_of_their_mean": 11.6, "what_it_adds_to_a_via_of_10_by_10_nm_in_r²SCAN_ohm": 83.7}, "adhesion": {"TiC | upper Cu": {"work_of_adhesion_J_m2": {"r²SCAN": 1.99, "PBEsol": 2.17, "RPBE": 1.5}, "work_functions_of_the_parted_faces_in_r²SCAN_eV": {"lower half": 4.5, "upper half": 4.84}}}, "other_low_forms": [{"upper_lead's_orientation": "turned by 180° about the normal from the given form's", "r²SCAN_energy_over_the_given_form_J_m2": 0.034, "atoms_added_to_the_lower_and_the_upper_lead's_perfect_face": [0, -2], "r²SCAN_specific_resistance_fOhm_m2": 8.23}], "bonds_and_charges_in_r²SCAN": {"lower Cu | TiC": {"spacing_of_the_two_first_layers_A": 1.96, "their_ranges_of_heights_A": [0.01, 0.11], "pairs_of_the_two_materials": {"Cu-C": {"shortest_A": 1.93, "within_2.5_A": {"per_nm2": 10.8, "mean_A": 1.94}}, "Cu-Ti": {"shortest_A": 2.75, "within_3.32_A": {"per_nm2": 43.1, "mean_A": 2.96}}}, "atoms_at_the_interface": {"lower Cu": {"Cu": {"atoms": 3, "mean_bader_charge_e": 0.08}}, "TiC": {"Ti": {"atoms": 3, "mean_bader_charge_e": 1.74}, "C": {"atoms": 3, "mean_bader_charge_e": -1.72}}}}, "TiC | upper Cu": {"spacing_of_the_two_first_layers_A": 1.96, "their_ranges_of_heights_A": [0.11, 0.01], "pairs_of_the_two_materials": {"C-Cu": {"shortest_A": 1.93, "within_2.5_A": {"per_nm2": 10.8, "mean_A": 1.94}}, "Ti-Cu": {"shortest_A": 2.74, "within_3.32_A": {"per_nm2": 43.1, "mean_A": 2.96}}}, "atoms_at_the_interface": {"TiC": {"Ti": {"atoms": 3, "mean_bader_charge_e": 1.74}, "C": {"atoms": 3, "mean_bader_charge_e": -1.72}}, "upper Cu": {"Cu": {"atoms": 3, "mean_bader_charge_e": 0.08}}}}, "the leads' deeper relaxed planes": {"lower Cu": {"Cu": {"atoms": 10, "mean_bader_charge_e": -0.01}}, "upper Cu": {"Cu": {"atoms": 10, "mean_bader_charge_e": -0.01}}}, "net_bader_charge_e_per_nm2": {"lower Cu": 0.3, "TiC": -0.6, "upper Cu": 0.3}}, "structure": {"about": "The relaxed slab. Its first 10 atoms and its next 10 are perfect crystal, which the lower and the upper lead continue.", "cell_A": [[4.362, 0.0, 0.0], [-2.181, 6.3777, 0.0], [0.0, 0.0, 42.0]], "atoms_A": [["Cu", 0.431, 1.233, 8.561], ["Cu", 0.431, 3.784, 8.561], ["Cu", 0.431, 6.335, 8.561], ["Cu", 2.612, 2.509, 8.561], ["Cu", 2.612, 5.06, 8.561], ["Cu", -0.281, 2.509, 6.5], ["Cu", -0.281, 5.06, 6.5], ["Cu", 1.9, 1.233, 6.5], ["Cu", 1.9, 3.784, 6.5], ["Cu", 1.9, 6.335, 6.5], ["Cu", 3.177, 1.281, 31.087], ["Cu", -1.185, 3.832, 31.087], ["Cu", 0.996, 0.005, 31.087], ["Cu", 0.996, 2.556, 31.087], ["Cu", 0.996, 5.107, 31.087], ["Cu", 3.889, 0.005, 33.148], ["Cu", -0.473, 2.556, 33.148], ["Cu", -0.473, 5.107, 33.148], ["Cu", 1.708, 1.281, 33.148], ["Cu", 1.708, 3.832, 33.148], ["Ti", 0.729, 6.354, 16.654], ["Ti", 0.706, 2.098, 16.659], ["Ti", 2.887, 4.233, 16.659], ["C", 2.897, 2.101, 16.569], ["C", 0.716, 4.23, 16.569], ["C", -1.473, 6.354, 16.548], ["Ti", 2.894, 2.103, 18.76], ["Ti", 0.713, 4.229, 18.76], ["Ti", -1.462, 6.355, 18.763], ["C", 2.895, 4.23, 18.732], ["C", 0.717, 6.355, 18.731], ["C", 0.714, 2.102, 18.732], ["Ti", 2.9, 4.229, 20.889], ["Ti", 0.713, 6.356, 20.886], ["Ti", 0.719, 2.104, 20.889], ["C", -1.466, 6.356, 20.918], ["C", 2.899, 2.103, 20.917], ["C", 0.718, 4.231, 20.917], ["Ti", -1.478, 6.356, 22.994], ["Ti", 2.907, 2.1, 22.99], ["Ti", 0.726, 4.235, 22.99], ["C", 0.716, 2.102, 23.079], ["C", 2.897, 4.232, 23.08], ["C", 0.724, 6.357, 23.101], ["Cu", -1.268, 4.083, 24.998], ["Cu", 0.383, 6.361, 25.011], ["Cu", 0.9, 2.261, 24.998], ["Cu", 1.688, 3.807, 26.938], ["Cu", 4.001, 0.002, 26.947], ["Cu", -0.49, 2.571, 26.944], ["Cu", -0.407, 5.122, 26.999], ["Cu", 1.78, 1.253, 26.998], ["Cu", 2.453, 2.56, 29.04], ["Cu", 2.458, 5.094, 29.026], ["Cu", 0.278, 1.288, 29.026], ["Cu", 0.272, 3.822, 29.041], ["Cu", 2.478, 0.002, 29.042], ["Cu", 2.7, 2.25, 14.65], ["Cu", -1.134, 6.351, 14.637], ["Cu", 0.529, 4.073, 14.651], ["Cu", -0.259, 2.53, 12.709], ["Cu", 1.79, 6.336, 12.703], ["Cu", 1.919, 3.766, 12.704], ["Cu", 1.834, 1.216, 12.649], ["Cu", -0.351, 5.084, 12.65], ["Cu", -1.025, 3.779, 10.607], ["Cu", 3.332, 1.245, 10.622], ["Cu", 1.149, 5.052, 10.622], ["Cu", 1.156, 2.517, 10.607], ["Cu", -1.051, 6.337, 10.606]]}, "run_times": ["r²SCAN relaxation of a bulk crystal, in our DFT code (1 atoms): 5 s on 8 vCPUs (AMD EPYC).", "r²SCAN relaxation of a bulk crystal, in our DFT code (2 atoms): 9 s on 16 vCPUs (Intel Xeon Platinum 8488C).", "r²SCAN relaxation of the bulk crystals on their common plane lattice, in our DFT code (1 atoms): 51 s on 16 vCPUs (Intel Xeon).", "search for the stack's forms with the learned potentials PET-MAD-XS and PET-MAD, 2 runs (74 atoms): 303 to 381 s each on 16 vCPUs (AMD EPYC, Intel Xeon).", "r²SCAN relaxation of the stack, in our DFT code, 7 runs (70 to 74 atoms): 141 to 1,214 s each on 16 vCPUs (AMD EPYC, Intel Xeon).", "r²SCAN single point of a strained bulk crystal, in our DFT code (1 atoms): 106 s on 16 vCPUs (Intel Xeon).", "r²SCAN single point, in our DFT code, 4 runs (25 to 72 atoms): 352 to 1,477 s each on 16 vCPUs (AMD EPYC, Intel Xeon).", "r²SCAN relaxation of one of the parted halves, in our DFT code, 2 runs (25 to 47 atoms): 70 to 73 s each on 16 vCPUs (AMD EPYC, Intel Xeon).", "PBEsol relaxation of a bulk crystal, in our DFT code (1 atoms): 5 s on 8 vCPUs (AMD EPYC).", "PBEsol single point, in our DFT code, 3 runs (25 to 70 atoms): 241 to 674 s each on 16 vCPUs (AMD EPYC, Intel Xeon).", "RPBE relaxation of a bulk crystal, in our DFT code (1 atoms): 5 s on 8 vCPUs (AMD EPYC).", "RPBE single point, in our DFT code, 3 runs (25 to 70 atoms): 312 to 512 s each on 16 vCPUs (AMD EPYC, Intel Xeon).", "PBEsol single point of a strained bulk crystal, in our DFT code (1 atoms): 35 s on 16 vCPUs (AMD EPYC).", "RPBE single point of a strained bulk crystal, in our DFT code (1 atoms): 24 s on 16 vCPUs (AMD EPYC).", "r²SCAN transmission in our DFT code, 2 runs (120 to 122 atoms): 417 to 635 s each on 32 vCPUs (AMD EPYC).", "PBEsol transmission in our DFT code (120 atoms): 591 s on 32 vCPUs (AMD EPYC).", "LAK transmission in our DFT code (120 atoms): 1,550 s on 32 vCPUs (Intel Xeon)."]}